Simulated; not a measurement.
{"formula": "Cs2KIn3F12", "space_group": "R-3m", "property": "effective masses", "method": {"name": "r²SCAN without spin–orbit coupling or phonons, as the bare bands' conductivity masses, averaged over each edge's carriers at 300 K", "program": "The DFT code and BoltzTraP2 26.3.1", "known_error": "We have no test on bands as narrow as its holes', whose masses depend strongly on the functional, and whose real carriers often hop as small polarons, while in our tests the electrons' masses of 12 semiconductors were 8% off HSE06's."}, "notes": ["A carrier's mass is the harmonic mean over directions.", "The distance to the next band is the least at one k-point, among the states within 0.1 eV of the edge.", "Coordinates of k are in the reciprocal axes of the conventional cell.", "The remaining notes are on the crystal's structure and ground state.", "The gap of a halide in r²SCAN is typically 25 to 35% too narrow, by our tests."], "structure": {"cell": {"a": 8.006, "c": 18.739}, "sites": [["Cs", "6c", 0, 0, 0.3819], ["K", "3a", 0, 0, 0], ["In", "9d", 0.5, 0, 0.5], ["F", "18h", 0.1283, 0.8717, 0.155], ["F", "18h", 0.1534, 0.8466, 0.7263]], "relaxed_in": "r²SCAN", "starting_structure": "a calculated one from the Alexandria database"}, "values": {"electron_mass_mₑ": 0.61, "electron_masses_by_direction_mₑ": {"in the ab plane": 0.58, "along c": 0.71}, "electron_density_of_states_mass_mₑ": 0.61, "effective_density_of_conduction_states_at_300_K_per_cm3": 1.2e+19, "conduction_bottom_at": "Γ", "distance_to_the_next_conduction_band_eV": 2.81, "hole_mass_mₑ": 11, "hole_masses_by_direction_mₑ": {"in the ab plane": 15, "along c": 7.5}, "hole_density_of_states_mass_mₑ": 19, "effective_density_of_valence_states_at_300_K_per_cm3": 2.1e+21, "valence_top_at": "zone-boundary point k = (0.5, 0, 0.5)", "distance_to_the_next_valence_band_eV": 0.0}, "ground_state": {"method": "r²SCAN", "program": "dft", "energy_above_hull_meV_per_atom": 18, "magnetic_order": "none"}, "notes_on_the_results": {"notes": ["The valence band comes within 0.02 eV of its top at Γ too."]}, "run_times": {"this_property": ["r²SCAN single point with band energies (18 atoms, 3×3×3 k-mesh, bands at 26 k-points): 16 s on 4 vCPUs (Intel Xeon).", "r²SCAN single point with band energies, 4 runs (18 atoms, 3×3×3 k-mesh): from 5 s (bands at 39 k-points) to 33 s (bands at 320 k-points) on 16 vCPUs, summing to 77 s.", "BoltzTraP2, band interpolation and Boltzmann transport (18 atoms, 15 bands, 140 irreducible k-points): 8 s on 4 vCPUs (AMD EPYC).", "Together these used 22 vCPU-minutes."]}}